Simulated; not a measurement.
{"step": "Al(Me-amd)* → Al* + Me-amd*", "abbreviations": {"Me-amd": "N,N'-dimethylacetamidinate, C4H9N2"}, "face": "Cu(111)", "about": "Part of a network of reactions for the thermal atomic layer deposition of Cu on itself. The slab was cut from the crystal at rev-vdW-DF2's lattice (a = 3.608 Å), and is 6.2 Å thick, with its lowest 50% of atoms held. In rev-vdW-DF2's tests of this slab with Cl, CO and an adatom, a finer k-mesh than the energies' moved an energy of adsorption by up to 0.02 eV (1.4%), a wider cell (where the site was the same) by 0.03 eV (2.2%), and more held layers by 0.04 eV (3.0%), where the percentages are of those energies' mean size.", "method": "Plane-wave PAW DFT in our DFT code. rev-vdW-DF2 made the structures and vibrations, from starts that learned potentials proposed, and r²SCAN+rVV10, optB88-vdW and RPBE are single points on those structures. optB88-vdW is close kin to rev-vdW-DF2, so their agreement shows little, and RPBE has no dispersion, so it binds large fragments too weakly. A star marks what is adsorbed. Each fragment is alone in its cell on a clean face, where a film that grows is crowded and rough. Energies are electronic, with no zero-point energy unless they say so. The slab is Cu64, with its lowest 32 atoms held, in a cell of 0.90 nm² by 25 Å, with a dipole correction. Its k-mesh is 2×2 shifted for structures and 4×4 shifted for energies, which are extrapolated from a Gaussian smearing of 0.2 eV. Each energy had a search for lower electronic states. rev-vdW-DF2's also tested for a magnet, and the other methods have spin only where it found one. Wavenumbers are with the slab held still, so by the reduced mass the stretch of a bond to one of its atoms is too low, by up to about half where that atom is much the lighter. Reactants and products are each at their lowest found, and apart, from runs that aren't among those timed here. Atoms count as bonded within 1.22 times the sum of their covalent radii plus 0.1 Å, and hollows of different stacking aren't told apart.", "search": "The learned potential PET-MAD began 32 scans, and refined the lowest, which it also tried at 24 other places. Another learned potential climbed from 32 copies of the lowest tops. DFT tried 2 of the lowest paths, and a lower one may exist. Moves between sites and conformers are taken to be faster than the step. One calculator jumped between all these structures, which is the likely cause of any warning on its trajectory's energy.", "known_errors": ["Against 15 barriers of small molecules on Ru, Rh, Ir and NiAl, derived from measurements (three are those of functionals that match molecular beams, one of them RPBE), the mean absolute error was 0.41 eV (46% of the mean size) in rev-vdW-DF2, 0.50 (55%) in r²SCAN+rVV10, 0.35 (39%) in optB88-vdW and 0.16 (18%) in RPBE. On average rev-vdW-DF2 put the 7 from the gas 0.56 eV (77%) too low, the 5 splittings on the surface 0.29 eV (31%) too low and the 3 recombinations 0.28 eV (22%) too high. In rev-vdW-DF2, 29 differences between them of over 0.2 eV (0.87 on average) were 58% off, and 86% had the right sign. So rev-vdW-DF2 missed our pass mark (0.2 eV and 25%, with differences under 50% off and 85% right in sign). RPBE met it. Trends between faces are barely tested. No measured case had a halogen, a precursor or a large ligand, or was on Mo or a silicide.", "In all 26 whole reactions that were checked against tabulated enthalpies (of metal halides, carbonyls and RuO₄), all four methods put the way from the gaseous precursor to the film too far uphill, by a mean 1.6 to 1.9 eV a molecule (47% to 57% of the mean size). Their spread doesn't show this error, and how it's shared among the steps is unknown.", "A random 162 steps were searched again on PET-MAD alone, about three times as hard and from another seed. In rev-vdW-DF2 its top was over 0.1 eV lower (about 14% of a typical barrier) in 24, and that much higher in 11. Only 10 of the lower ones were converged saddles that lead to the products, and those were at most 0.5 eV lower.", "As a test of the program alone, VASP made r²SCAN+rVV10 single points on the same structures for 1099 steps of smaller fragments without spin. Its barriers differed from our DFT code's by a mean 0.004 eV (0.6% of their mean size), and by at most 0.03."], "outcome": "The top is a saddle that was converged on DFT's forces, with a negative curvature along its mode. DFT relaxations from its two sides gave the structures before and after it. Those could stop at 0.05 eV/Å, so either may be a shelf and no true minimum. It's the highest point of a path of several stages, not all of which DFT followed.", "top_above_the_reactants_eV": {"rev-vdW-DF2": 1.51, "r²SCAN+rVV10": 1.49, "optB88-vdW": 1.52, "RPBE": 2.27, "range": "0.78 eV, 46% of their mean size (0.03 eV without RPBE)"}, "reaction_energy_eV": {"rev-vdW-DF2": 1.45, "r²SCAN+rVV10": 1.41, "optB88-vdW": 1.47, "RPBE": 2.16, "range": "0.75 eV, 46% of their mean size (0.06 eV without RPBE)", "signs": "agree"}, "rates": {"about": "By transition-state theory, at kT/h over the highest in free energy of the top and the two sides, with no tunnelling, diffusion or count of equivalent paths. Where two fragments meet, a constant is per site, and is to be multiplied by both coverages. The adsorbate's atoms vibrate harmonically on a rigid slab, with imaginary modes and those under 50 cm⁻¹ raised to that, which understates the entropy of what is loosely bound.", "°C": [200, 300, 400], "forward": {"rev-vdW-DF2_zero_point_change_to_the_top_eV": -0.02, "rev-vdW-DF2_prefactor_over_the_top_at_300_°C_per_s": "1.9e+11", "log10_rate_constant_per_s": {"rev-vdW-DF2": [-4.6, -1.8, 0.1], "r²SCAN+rVV10": [-4.4, -1.7, 0.2], "optB88-vdW": [-4.7, -1.9, 0.0], "RPBE": [-12.7, -8.5, -5.6], "range": [8.3, 6.8, 5.8], "range_without_RPBE": [0.3, 0.2, 0.2]}}, "backward": {"rev-vdW-DF2_zero_point_change_to_the_top_eV": 0.0, "rev-vdW-DF2_prefactor_over_the_top_at_300_°C_per_s": "1.5e+12", "log10_rate_constant_per_s": {"rev-vdW-DF2": [11.6, 11.7, 11.8], "r²SCAN+rVV10": [11.3, 11.4, 11.6], "optB88-vdW": [11.7, 11.8, 11.9], "RPBE": [11.0, 11.2, 11.4], "range": [0.7, 0.6, 0.5], "range_without_RPBE": [0.4, 0.4, 0.3]}}}, "in_rev-vdW-DF2": {"apart": {"Al(Me-amd)*": "Al to 3 Cu", "Al*": "Al to 3 Cu", "Me-amd*": "N to 1 Cu (×2)"}, "along_the_path": {"before": {"eV_against_the_top_on_the_structures_mesh": -0.7, "parting_Al1–N12_Å": 1.85, "bonded": "Al to 4 Cu; N to 1 Cu"}, "top": {"eV_against_the_top_on_the_structures_mesh": 0.0, "parting_Al1–N12_Å": 3.47, "bonded": "Al to 4 Cu; N to 1 Cu (×2)"}, "after": {"eV_against_the_top_on_the_structures_mesh": -0.07, "parting_Al1–N12_Å": 4.2, "bonded": "Al to 3 Cu; N to 1 Cu (×2)"}}, "at_the_top": {"bonds_to_the_slab_Å": {"Al1–Cu(s)": [2.38, 2.39, 2.68, 3.0], "N6–Cu(s)": [1.97], "N12–Cu(s)": [1.98]}, "own_bonds_Å": {"C2–N6": 1.46, "N6–C7": 1.33, "C7–C8": 1.51, "C7–N12": 1.34, "N12–C13": 1.46}, "bader_charge_e": 0.26, "bader_charges_e": {"Al1": 0.74, "C2": 0.33, "N6": -1.11, "C7": 1.02, "C8": 0.01, "N12": -1.11, "C13": 0.33}, "work_function_eV": {"clean": 5.02, "with_it": 3.78}, "d_band_centre_of_the_bonded_atoms_when_clean_eV": -2.44, "largest_move_of_a_slab_atom_Å": 0.17, "wavenumbers_cm-1": "29i 47 62 80 87 103 143 175 187 211 222 234 237 266 352 427 524 557 606 808 958 1002 1022 1063 1080 1097 1124 1139 1345 1364 1372 1403 1409 1425 1429 1432 1439 1460 1486 2871 2877 2929 2931 2946 2947 2949 3019 3065", "structure_Å": "Al1 0.00 0.00 1.88; C2 4.90 -1.94 2.89; H3 4.26 -2.25 3.73; H4 5.00 -2.82 2.23; H5 5.91 -1.71 3.28; N6 4.32 -0.84 2.13; C7 3.89 0.24 2.78; C8 4.12 0.37 4.27; H9 3.20 0.11 4.83; H10 4.92 -0.29 4.62; H11 4.38 1.40 4.53; N12 3.24 1.21 2.14; C13 2.80 2.38 2.90; H14 2.27 2.11 3.83; H15 2.10 2.97 2.28; H16 3.64 3.05 3.16; Cu(s) 1.67 -0.99 0.03; Cu(s) 0.47 1.29 -0.08; Cu(s) -0.86 -1.05 -0.06; Cu(s) -2.05 1.21 0.06; Cu(s) 4.29 -1.00 0.16; Cu(s) 3.02 1.25 0.17"}}, "run_times": ["a search for a fragment's poses with the learned potential PET-MAD (80 atoms): 1,007 s on 16 vCPUs (AMD EPYC).", "a search for a step's saddles with the learned potential PET-MAD (80 atoms): 1,738 s on 16 vCPUs (AMD EPYC).", "rev-vdW-DF2 search for a saddle and its ends in our DFT code, with the learned potential PET-MAD choosing the steps, 2 runs (80 atoms): 544 to 1,089 s each on 16 vCPUs (AMD EPYC).", "rev-vdW-DF2 relaxation of a slab in our DFT code (64 atoms): 33 s on 16 vCPUs (AMD EPYC).", "rev-vdW-DF2 single point on a slab in our DFT code, with a search for lower electronic states, 3 runs (64 to 80 atoms): 22 to 603 s each on 16 vCPUs (AMD EPYC, Intel Xeon).", "r²SCAN+rVV10 single point on a slab in our DFT code, with a search for lower electronic states, 2 runs (64 to 80 atoms): 210 to 254 s each on 16 vCPUs (AMD EPYC).", "optB88-vdW single point on a slab in our DFT code, with a search for lower electronic states, 2 runs (64 to 80 atoms): 73 to 138 s each on 16 vCPUs (Intel Xeon).", "RPBE single point on a slab in our DFT code, with a search for lower electronic states, 2 runs (64 to 80 atoms): 50 to 53 s each on 16 vCPUs (AMD EPYC).", "searches for saddles and their ends with a learned potential, and not DFT (80 atoms): 25 s on one shared H100.", "rev-vdW-DF2 force constants of an adsorbate by finite differences in our DFT code, 3 runs (80 atoms): 366 to 978 s each on 16 vCPUs (AMD EPYC, Intel Xeon)."]}